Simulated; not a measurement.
{"material": "P6₃/mmc Os(0001) on Fd-3m SrPd₂(111)", "family": "joints between two conductors", "design": {"substrate": "SrPd2", "film": "Os", "fit": 1}, "method": "One abrupt interface between two stoichiometric slabs in vacuum, at 0 K, with the film strained to the substrate. Indices are on the axes of each space group's standard setting. Each crystal was relaxed beforehand in r²SCAN+rVV10 in VASP. The learned potential PET-MAD ranked its faces and endings, and with D3 chose the arrangement, and but for magnetic metals and some other magnets set the film's thinning and inner displacements and each slab's far face, which DFT holds as they are. r²SCAN+rVV10 in our DFT code (PAW, 480 eV, dipole correction) relaxed up to 6 Å on each side of the interface, and the same atoms of each slab alone, for up to three pairs of endings. The values are those of the pair with the highest work of separation less the cost of its two cuts, which is the potential's less what the bare slabs gain in DFT.", "check_against_measurements": {"summary": "The works were compared with published values for 30 pairs. The 6 pairs of solid elements, whose values rest on estimated surface energies, were 0.27 J/m² off (root mean square), but the 24 of a metal on a carbide, nitride or boride, mostly measured as liquid drops and then raised by 28% (the median by which the solid metals' calculated surface energies exceed their liquids' measured surface tensions), were 1.3 J/m² too high on average, and their differences hardly beat predicting none (1.15 against 1.26 J/m²). The work functions of 41 faces, nearly all of elements, were 0.31 eV off, and 0.11 eV too low on average. Works between other compounds, and the distance, are unchecked. About a fifth of the library was added after this comparison: most of its magnets, ordered alloys and semimetals, every crystal of over 24 atoms, and those with Pr, Nd or a noble gas.", "properties": {"work of separation": {"bar": "missed, with an error in a change of 1.18 J/m², against a bar of 0.45 and 1.44 for predicting no change", "least_change_taken_as_resolved": "1.45 J/m²"}, "contact potential": {"bar": "missed, with an error in a change of 0.41 eV, against a bar of 0.30 and 0.82 for predicting no change", "least_change_taken_as_resolved": "0.45 eV"}}}, "warnings": ["Nothing tests how far the two crystals would react in time, or whether this interface could be grown. Other faces, endings or oxygen contents can give very different values."], "substrate": {"formula": "SrPd2", "space_group": "Fd-3m", "lattice_lengths_A": [7.834, 7.834, 7.834], "face": "(111)", "cells_in_the_ending": 1, "outer_planes_before_relaxing": "Pd, Sr at 0.6 Å, Pd₃ at 2.3 Å", "on_the_relaxed_bare_face": "each element's outermost atom lies at a depth of 0.0 Å for Pd and 0.2 Å for Sr", "bare_work_function_eV": 2.9}, "film": {"formula": "Os", "space_group": "P6_3/mmc", "lattice_lengths_A": [2.728, 2.728, 4.315], "face": "(0001)", "cells_in_the_ending": 1, "outer_planes_before_relaxing": "Os, Os at 2.2 Å", "note": "The lattice lengths are the unstrained crystal's, and the bare levels the strained film's.", "bare_work_function_eV": 5.42}, "fit": "4 cells of Os(0001) on 1 of SrPd₂(111), with [1-210] along [10-1], in 26.6 Å² and 42 atoms; the film is strained by +1.5% and +1.5% in the plane and −0.5% along its normal", "values": {"work_of_separation_J_per_m2": 2.87, "shortest_distance_across_A": 2.74, "contact_potential_eV": 2.53}, "standard_errors": {}, "definitions": {"work_of_separation_J_per_m2": "The energy to part the interface into two relaxed slabs, with the film still strained.", "shortest_distance_across_A": "The shortest distance between an atom of the substrate and one of the film.", "contact_potential_eV": "The film's work function less the substrate's, on the bare faces that join."}, "search": ["the learned potential PET-MAD, with D3's dispersion, relaxed 32 placings of 2 pairs of endings, and has a work of separation of 2.78 J/m² for this one", "SrPd₂ ends, before relaxing and in one cell of its face, in Pd, Sr at 0.6 Å, Pd₃ at 2.3 Å", "Os ends, before relaxing and in one cell of its face, in Os, Os at 2.2 Å"], "other_endings": ["in the same DFT with SrPd₂ ending in Sr, Pd₃ at 1.7 Å, which ranks 1.36 J/m² behind: contact potential +3.34 eV and work of separation 1.51 J/m², with a bare work function of 2.08 eV for SrPd₂ and Os–Sr nearest across (its joined cell's furthest atom, of Os, moved 0.13 Å)"], "bonding": "shortest distance across 2.74 Å (Os–Pd, the film's atom first); contacts within 1.17 times their covalent radii and 0.7 Å of both atoms' shortest: Os–Pd 11.3 per nm² at 2.74–2.75 Å, Os–Sr 11.3 per nm² at 3.20–3.21 Å", "structure": {"cell_A": [[5.539, 0.0, 0.0], [-2.77, 4.797, 0.0], [0.0, 0.0, 40.32]], "symbols": "Sr Pd Pd Pd Sr Pd Sr Pd Pd Pd Sr Pd Sr Pd Pd Pd Sr Pd Os Os Os Os Os Os Os Os Os Os Os Os Os Os Os Os Os Os Os Os Os Os Os Os", "substrate_atoms": 18, "positions_from_the_learned_potential_A": [[0.0, 3.2, 7.33], [4.16, 0.8, 8.94], [1.37, 0.79, 8.94], [2.77, 3.21, 8.94], [-0.0, 3.2, 10.67], [2.77, 1.6, 11.19], [2.77, 4.8, 11.76], [1.38, 2.4, 13.44], [-1.38, 2.4, 13.44], [2.77, 0.0, 13.44], [-2.77, 4.8, 15.16], [0.0, 3.2, 15.68], [2.77, 1.6, 16.26], [-1.38, 3.99, 17.9], [1.39, 3.99, 17.91], [0.0, 1.6, 17.91], [2.77, 1.59, 19.61], [-2.76, 4.79, 20.14], [0.01, 4.79, 32.99], [0.01, 3.19, 30.92], [0.01, 4.79, 28.76], [0.01, 3.19, 26.63], [0.01, 4.78, 24.45], [0.01, 3.19, 22.35], [-1.38, 2.39, 32.99], [4.16, 0.79, 30.92], [-1.38, 2.39, 28.76], [4.15, 0.79, 26.62], [-1.37, 2.39, 24.44], [4.19, 0.77, 22.38], [-2.76, 4.79, 32.99], [2.78, 3.19, 30.92], [-2.76, 4.79, 28.76], [2.78, 3.18, 26.62], [-2.76, 4.79, 24.48], [2.78, 3.22, 22.37], [1.39, 2.39, 32.99], [1.39, 0.79, 30.92], [1.39, 2.39, 28.76], [1.4, 0.79, 26.62], [1.38, 2.39, 24.44], [1.36, 0.77, 22.37]], "relaxed_positions_A": [[0.0, 3.2, 7.33], [4.16, 0.8, 8.94], [1.37, 0.79, 8.94], [2.77, 3.21, 8.94], [-0.0, 3.2, 10.67], [2.77, 1.6, 11.19], [2.77, 4.8, 11.76], [1.38, 2.4, 13.44], [-1.38, 2.4, 13.44], [2.77, 0.0, 13.44], [-2.77, 4.8, 15.17], [0.0, 3.2, 15.67], [2.77, 1.6, 16.29], [-1.38, 3.99, 17.92], [1.38, 3.99, 17.92], [0.0, 1.61, 17.92], [2.77, 1.6, 19.68], [-2.77, 4.8, 20.14], [-0.01, 4.8, 33.0], [-0.01, 3.2, 30.93], [-0.01, 4.8, 28.77], [0.01, 3.19, 26.61], [0.0, 4.78, 24.47], [0.01, 3.19, 22.39], [-1.39, 2.4, 33.0], [4.15, 0.8, 30.93], [-1.39, 2.4, 28.77], [4.16, 0.79, 26.6], [-1.38, 2.4, 24.47], [4.22, 0.76, 22.42], [-2.78, 4.8, 33.0], [2.76, 3.2, 30.93], [-2.78, 4.8, 28.77], [2.78, 3.18, 26.6], [-2.76, 4.79, 24.5], [2.78, 3.26, 22.42], [1.38, 2.4, 33.0], [1.38, 0.8, 30.93], [1.38, 2.4, 28.77], [1.4, 0.79, 26.6], [1.38, 2.39, 24.46], [1.33, 0.76, 22.42]], "largest_force_eV_per_A": 0.016}, "run_times": ["structure search with the learned potential PET-MAD and D3 (42 atoms): 109 s on 16 vCPUs (AMD EPYC).", "r²SCAN+rVV10 relaxation of a slab in our DFT code, 3 runs (24 to 42 atoms): 63 to 233 s each on 16 vCPUs (Intel Xeon).", "r²SCAN+rVV10 single point of a slab in our DFT code, 3 runs (24 to 42 atoms): 98 to 366 s each on 16 vCPUs (Intel Xeon).", "r²SCAN+rVV10 relaxation of a slab in our DFT code, 2 runs (18 atoms): 54 to 99 s each on 16 vCPUs (AMD EPYC, Intel Xeon).", "r²SCAN+rVV10 single point of a slab in our DFT code, 2 runs (18 atoms): 98 to 125 s each on 16 vCPUs (AMD EPYC, Intel Xeon)."]}